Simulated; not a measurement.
{"formula": "C31H24N9O", "space_group": "P1", "property": "magnetic ground state among collinear orders", "method": {"name": "r²SCAN+rVV10", "program": "dft", "known_error": "On insulators without a U in our tests, it told rightly whether a magnet has a net moment or is an antiferromagnet in 124 of 135, missed measured ordered moments by 0.4 μB on average, and gave an order to 9 of 22 that really have none. Its competing phases and elements may have used any of our builds. Put on one zero, their energies agreed within 0.13 meV per atom in nine of ten, but about one magnetic run in fifty ended in another state."}, "notes": ["The moments are spins alone, and a site's is that within a sphere whose radius is about 0.4 of its atom's shortest bond.", "A label such as C2 counts that element's sites, in the structure's order."], "caution": "Some of these results are doubtful; see the notes after them.", "values": {"magnetic_order": "antiferromagnetic", "kind_of_order_is_decided_in_this_method": true, "net_moment_μB_per_formula_unit": 0.0, "site_moments_μB": {"C2": [0.02, -0.02], "C3": [0.01, -0.01], "C4": [0.01, -0.01], "C5": [0.01, -0.01], "C6": [0.01, -0.01], "C7": [0.01, -0.01], "C8": [0.08, -0.08], "C9": [0.01, -0.01], "C10": [0.01, -0.01], "C11": [0.01, -0.01], "C12": [0.06, -0.06], "C14": [0.01, -0.01], "C16": [0.01, -0.01], "C18": [0.01, -0.01], "C19": [0.03, -0.03], "N1": [0.03, -0.03], "N2": [0.03, -0.03], "N3": [0.03, -0.03], "N4": [0.03, -0.03], "N5": [0.01, -0.01], "N6": [0.02, -0.02]}, "list_of_orders": [{"order": "the ground state's order (spins opposed in all of the C12–C8 pairs at 5.93 Å, all of the C8–C8 pairs at 6.85 Å and all at 7.72 Å)", "energy_meV_per_magnetic_atom": -2.3}, {"order": "spins opposed in none of the C12–C8 pairs at 5.93 Å, all of the C8–C8 pairs at 6.85 Å and none at 7.72 Å", "energy_meV_per_magnetic_atom": -2.2}, {"order": "spins opposed in none of the C12–C8 pairs at 5.93 Å, all of the C8–C8 pairs at 6.85 Å and all at 7.72 Å", "energy_meV_per_magnetic_atom": -2.2}, {"order": "parallel spins", "energy_meV_per_magnetic_atom": 0}]}, "structure": {"cell": {"a": 6.798, "b": 7.728, "c": 13.822, "alpha": 105.45, "beta": 93.53, "gamma": 106.68}, "sites": [["C", "1a", 0, 0, 0], ["C", "1a", 0.003, 0.8169, 0.0015], ["C", "1a", 0.0645, 0.1494, 0.086], ["C", "1a", 0.0777, 0.7948, 0.0948], ["C", "1a", 0.1389, 0.1272, 0.1791], ["C", "1a", 0.1447, 0.9448, 0.1802], ["C", "1a", 0.1811, 0.4574, 0.2705], ["C", "1a", 0.2005, 0.2801, 0.2687], ["C", "1a", 0.2367, 0.595, 0.6331], ["C", "1a", 0.2846, 0.2627, 0.36], ["C", "1a", 0.2967, 0.3866, 0.7247], ["C", "1a", 0.2966, 0.5693, 0.7262], ["C", "1a", 0.3593, 0.7211, 0.817], ["C", "1a", 0.3586, 0.9051, 0.8171], ["C", "1a", 0.4246, 0.0533, 0.9035], ["C", "1a", 0.4298, 0.6957, 0.9097], ["C", "1a", 0.4966, 0.844, 0.9964], ["C", "1a", 0.4969, 0.0285, 0.9965], ["C", "1a", 0.565, 0.1821, 0.0859], ["C", "1a", 0.5697, 0.3653, 0.085], ["C", "1a", 0.6354, 0.1602, 0.1786], ["C", "1a", 0.6254, 0.8842, 0.4148], ["C", "1a", 0.6977, 0.9905, 0.6036], ["C", "1a", 0.6637, 0.7571, 0.3185], ["C", "1a", 0.7321, 0.6888, 0.5063], ["C", "1a", 0.728, 0.1982, 0.6196], ["C", "1a", 0.766, 0.5708, 0.4067], ["C", "1a", 0.8652, 0.6812, 0.8194], ["C", "1a", 0.9313, 0.4785, 0.9119], ["C", "1a", 0.9359, 0.6626, 0.913], ["C", "1a", 0.985, 0.9887, 0.5042], ["H", "1a", 0, 0.1277, 0.4962], ["H", "1a", 0.0387, 0.908, 0.4405], ["H", "1a", 0.0758, 1.002, 0.5749], ["H", "1a", 0.0607, 0.2872, 0.0831], ["H", "1a", 0.0807, 0.6569, 0.0977], ["H", "1a", 0.2017, 0.9244, 0.2499], ["H", "1a", 0.3032, 0.9286, 0.748], ["H", "1a", 0.4309, 0.5569, 0.912], ["H", "1a", 0.4217, 0.1917, 0.9016], ["H", "1a", 0.4657, 0.8282, 0.4277], ["H", "1a", 0.5344, 0.9121, 0.5995], ["H", "1a", 0.5508, 0.8203, 0.0656], ["H", "1a", 0.5728, 0.6336, 0.5197], ["H", "1a", 0.5529, 0.7488, 0.2557], ["H", "1a", 0.6378, 0.2242, 0.5601], ["H", "1a", 0.6713, 0.2494, 0.6903], ["H", "1a", 0.6547, 1.0274, 0.4099], ["H", "1a", 0.7298, 0.4249, 0.4084], ["H", "1a", 0.7872, 0.9682, 0.6648], ["H", "1a", 0.8388, 0.693, 0.5695], ["H", "1a", 0.82, 0.8139, 0.3007], ["H", "1a", 0.8907, 0.2813, 0.628], ["H", "1a", 0.927, 0.6173, 0.3936], ["H", "1a", 0.9454, 0.0212, 0.9301], ["O", "1a", 0.6301, 0.5704, 0.3241], ["N", "1a", 0.1603, 0.6014, 0.2708], ["N", "1a", 0.1912, 0.6195, 0.5565], ["N", "1a", 0.2961, 0.2363, 0.7249], ["N", "1a", 0.3537, 0.2451, 0.4343], ["N", "1a", 0.5715, 0.5134, 0.0804], ["N", "1a", 0.6926, 0.1382, 0.254], ["N", "1a", 0.7626, 0.8906, 0.5066], ["N", "1a", 0.8073, 0.6942, 0.7417], ["N", "1a", 0.926, 0.326, 0.9096]], "relaxed_in": "r²SCAN+rVV10", "starting_structure": "a measured one from the Crystallography Open Database"}, "ground_state": {"method": "r²SCAN+rVV10", "program": "dft", "energy_above_hull_meV_per_atom": 322}, "notes_on_the_results": {"notes": ["By their coarse meshes of k-points, the list's energies can be several meV off.", "Spins are opposed in all of the C12–C8 pairs at 6.04 Å and in all of the C12–C12 pairs at 6.80 Å. Each spin is spread over several atoms or lies between them. The spin density's absolute value adds up to 1.44 μB per formula unit, and the moments within atomic spheres, without their signs, to 0.48. The state that counts as parallel spins has a net moment of 1.00 μB per formula unit, though part of that state's own spin density is opposed, so that its absolute value adds up to 1.52.", "This is the lowest state found from 16 collinear starts. The list's distances and energies, per magnetic atom, are from rougher runs with fewer k-points, on the structure relaxed from parallel spins. With the two compared states relaxed and with the full k-points, this state lies 2.9 meV per magnetic atom below parallel spins. Most of the moment lies outside the spheres of the atoms that count as magnetic, so these energies aren't couplings between those atoms' spins. The list leaves out the starts that lost their opposed spins, or that were compared only on other k-points, and some higher states. The atoms that count as magnetic here are 6% of the C.", "In r²SCAN+rVV10, a gap as narrow as this crystal's is often half the real one, or less.", "Another opposed order of its spins, which wasn't relaxed, may lie as low, and would have somewhat different moments and bands."]}}